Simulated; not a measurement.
{"formula": "CeSi3N5", "space_group": "P2_12_12_1", "property": "refractive index and optical absorption", "method": {"name": "r²SCAN by independent particles, moved to HSE06's gap, without excitons, local fields, phonons or spin–orbit coupling", "program": "dft", "known_error": "We have no test on magnets, and in our tests on 54 other crystals with direct gaps over 1.2 eV, it missed the refractive index measured below the gap by 3% on average."}, "notes": ["Spin–orbit coupling, which is left out, splits a partly filled f shell, and may change the gap and this spectrum markedly.", "The onsets share the error of HSE06's gap. We have no test on such magnets, and in our tests on 44 magnetic insulators of 3d metals HSE06 missed the measured gap by 0.7 eV on average.", "Coordinates of k are in the reciprocal axes of the conventional cell.", "The remaining notes are on the crystal's structure and ground state.", "r²SCAN leaves the 4f electron of trivalent Ce at the Fermi level, which can make an insulator a metal. A partly filled 4f shell has several states in r²SCAN, and a calculation can end in one that is up to 0.1 eV per atom above the lowest.", "r²SCAN can choose the wrong magnetic order, or give one to a crystal that really has none."], "caution": "Some of these results are doubtful; see the notes after them.", "values": {"refractive_index_at_long_wavelengths": 2.0, "electronic_permittivity": 3.98, "refractive_index_at_589_nm": 2.02, "refractive_index_at_589_nm_by_polarisation": {"along a": 2.03, "along b": 2.02, "along c": 2.02}, "birefringence_at_long_wavelengths": 0.008, "birefringence_at_589_nm": 0.008, "abbe_number": 56, "onset_of_direct_absorption_at_1_per_μm_eV": 4.28, "onset_above_band_gap_eV": 0.0, "onset_of_direct_absorption_at_10_per_μm_eV": 6.21, "direct_absorption_at_589_nm_per_μm": 0, "efficiency_of_an_ideal_solar_cell_0.5_μm_thick_by_direct_absorption_percent": 0.0}, "structure": {"cell": {"a": 4.794, "b": 7.836, "c": 11.252}, "sites": [["Ce", "4a", 0.0005, 0.059, 0.1698], ["Si", "4a", 0.0128, 0.1621, 0.8395], ["Si", "4a", 0.018, 0.2933, 0.5832], ["Si", "4a", 0.0213, 0.4674, 0.0412], ["N", "4a", 0.044, 0.342, 0.921], ["N", "4a", 0.1644, 0.2065, 0.7057], ["N", "4a", 0.1699, 0.3902, 0.1678], ["N", "4a", 0.1825, 0.9819, 0.9073], ["N", "4a", 0.2009, 0.6504, 0.9905]], "relaxed_in": "r²SCAN", "starting_structure": "a calculated one from the Materials Project"}, "ground_state": {"method": "r²SCAN", "program": "dft", "energy_above_hull_meV_per_atom": 0, "magnetic_order": "ferromagnetic", "kind_of_order_is_decided_in_this_method": false}, "notes_on_the_results": {"notes": ["Every transition is moved up by 3.28 eV, which makes the least direct gap 4.28 eV, as in HSE06. That is also its band gap.", "The transition across r²SCAN's least direct gap, at a point near k = (0.39, 0, 0), is forbidden or nearly so: its Kane energy 2|p|²/m is under 0.01 eV. No transition at that point up to 3.0 eV higher has a mean Kane energy of 1 eV.", "The polarisations' onsets lie close together: their spread, from where one reaches 1 per μm to where all do, is 0.03 eV.", "The shift exceeds the gap that it corrects, so the strength of the absorption near the edge is uncertain. Where that absorption is strong, the index is uncertain too, even at long wavelengths. In a magnet one shift for all transitions is crude, and those within an ion's own shell, which colour many such crystals, are missing. r²SCAN misplaces the f levels of Ce, so the transitions from or to them are unreliable.", "The remaining notes are on the crystal's structure and ground state.", "The magnetic order is undecided, since the lowest states are too close to rank with confidence.", "Beside the open 4f shell of trivalent Ce, the gap in r²SCAN usually opens at the 4f levels, and one of this size was typically a third of HSE06's in our tests."]}, "run_times": {"this_property": ["HSE06 single point with band energies (36 atoms, 30 k-points, bands at 7 k-points, spin-polarised): 26 min on 16 vCPUs (AMD EPYC).", "r²SCAN single point with independent-particle optics, 2 runs (36 atoms, 96 k-points, spin-polarised): 7.2 min (1 k-point for the optics, 93 empty bands) and 36 min (145 empty bands) on 16 vCPUs (AMD EPYC).", "Together these used 19 vCPU-hours."]}}